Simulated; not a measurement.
{"formula": "Hf2CuZn3", "space_group": "Pmm2", "property": "relaxed structure and formation energy", "method": {"name": "r²SCAN", "program": "dft", "known_error": "On alloys and other crystals with few anions or none in our tests, it missed measured formation enthalpies by 0.05 eV per atom and volumes by 1.5% on average. Its competing phases and elements may have used any of our builds. Put on one zero, their energies agreed within 0.13 meV per atom in nine of ten, but about one magnetic run in fifty ended in another state."}, "notes": ["A learned potential took the relaxation's first steps, and DFT finished it. No distortion of lower symmetry was looked for, except any that an order of spins or orbitals brings, so the crystal may be unstable against one.", "The values with spin–orbit coupling rest on a further run, with no atom moved. All the others leave it out.", "The hull is built from a list of measured and predicted phases of these elements, in the same method. Most of those were relaxed by a learned potential and then loosely by DFT, which in a few left the potential's cell as it was.", "In our tests the cohesive energies of 22 transition metals missed by 0.4 eV per atom on average, and a compound carries its elements' errors in proportion.", "The states at the Fermi level are averaged over about 0.1 eV.", "A label such as Hf1 counts that element's sites, in the structure's order.", "The formation energy is relative to hcp Hf, fcc Cu and hcp Zn.", "Our list of phases has no other structure of this formula, so none was compared."], "values": {"formation_energy_eV_per_atom": -0.234, "energy_above_hull_meV_per_atom": 38, "cohesive_energy_eV_per_atom": 3.74, "band_gap_eV": 0.0, "states_at_fermi_level_per_eV_per_atom": 0.67, "unenhanced_sommerfeld_coefficient_mJ_per_K2_per_mol_of_atoms": 1.59, "density_g_per_cm3": 10.57, "volume_Å3_per_atom": 16.14, "magnetic_order": "none", "formation_energy_with_spin_orbit_eV_per_atom": -0.233, "band_gap_with_spin_orbit_eV": 0.0, "states_at_fermi_level_with_spin_orbit_per_eV_per_atom": 0.68, "dimensions_of_bonding": 3, "is_polar": true, "nearest_neighbours_Å": {"Cu–Zn": 2.44, "Zn–Zn": 2.45, "Hf–Cu": 2.85, "Hf–Zn": 2.85}, "neighbours": {"Hf1": "2 Cu at 2.85 Å, 10 Zn (4 at 2.87, 4 at 2.94 and 2 at 2.97 Å) and 2 Hf at 3.09 Å", "Hf2": "8 Zn (2 at 2.85, 4 at 2.93 and 2 at 2.95 Å), 4 Cu at 2.87 Å and 2 Hf at 3.09 Å", "Cu": "3 Zn (1 at 2.44 and 2 at 2.46 Å), 6 Hf (2 at 2.85 and 4 at 2.87 Å) and 2 Cu at 3.09 Å", "Zn1": "1 Cu at 2.44 Å, 4 Zn (2 at 2.45 and 2 at 3.09 Å) and 6 Hf (4 at 2.93 and 2 at 2.97 Å)", "Zn2": "2 Cu at 2.46 Å, 3 Zn (1 at 2.47 and 2 at 3.09 Å) and 6 Hf (2 at 2.85 and 4 at 2.87 Å)", "Zn3": "5 Zn (2 at 2.45, 1 at 2.47 and 2 at 3.09 Å) and 6 Hf (4 at 2.94 and 2 at 2.95 Å)"}, "lowest_mixture_of_other_formulas": [{"formula": "HfZn2", "space_group": "Fd-3m", "share_of_atoms": 0.5, "formation_energy_eV_per_atom": -0.288, "structure_is_from": "the Materials Project"}, {"formula": "HfCuZn", "space_group": "P-62m", "share_of_atoms": 0.5, "formation_energy_eV_per_atom": -0.256, "structure_is_from": "Alexandria"}], "energy_above_that_mixture_meV_per_atom": 38}, "structure": {"cell": {"a": 3.088, "b": 4.252, "c": 7.375}, "sites": [["Hf", "1a", 0, 0, 0], ["Hf", "1b", 0, 0.5, 0.4806], ["Cu", "1c", 0.5, 0, 0.3247], ["Zn", "1c", 0.5, 0, 0.6562], ["Zn", "1d", 0.5, 0.5, 0.1565], ["Zn", "1d", 0.5, 0.5, 0.8219]], "relaxed_in": "r²SCAN", "before_relaxation": {"source": "a calculated one from the Alexandria database", "space_group": "Pmm2", "cell": {"a": 3.064, "b": 4.324, "c": 7.485}, "sites": [["Hf", "1a", 0, 0, 0], ["Hf", "1b", 0, 0.5, 0.4815], ["Cu", "1c", 0.5, 0, 0.3246], ["Zn", "1c", 0.5, 0, 0.6564], ["Zn", "1d", 0.5, 0.5, 0.1574], ["Zn", "1d", 0.5, 0.5, 0.8222]]}}, "notes_on_the_results": {"notes": ["No lower state came from starting with parallel or opposed spins. The first, coarse run had moments, which died in the relaxation."]}, "run_times": {"relaxation_and_ground_state": ["The learned potential PET-MAD, first guess at the structure, which DFT may not use (6 atoms): 16 s on 4 vCPUs (AMD EPYC).", "r²SCAN single point, 11 runs: from 12 s (6 atoms, 336 k-points, light settings) to 61 s (12 atoms, 168 k-points, spin-polarised, light settings) on 4 vCPUs (AMD EPYC), summing to 5.1 min.", "r²SCAN single point (12 atoms, 192 k-points, spin-polarised, light settings): 27 s on 16 vCPUs (AMD EPYC).", "r²SCAN relaxation, 3 runs (6 atoms): from 14 s (880 k-points, 4 steps) to 21 s (392 k-points, spin-polarised, 5 steps) on 16 vCPUs (AMD EPYC), summing to 55 s.", "r²SCAN single point with band energies (6 atoms, 448 k-points, bands at 366 k-points): 17 s on 16 vCPUs (AMD EPYC).", "r²SCAN single point with density of states (6 atoms, 216 k-points, 1,728-point k-mesh for the density of states): 36 s on 4 vCPUs (AMD EPYC).", "r²SCAN+SOC single point with density of states (6 atoms, 216 k-points, 1,728-point k-mesh for the density of states): 37 s on 16 vCPUs (AMD EPYC).", "Together these used 60 vCPU-minutes."]}}